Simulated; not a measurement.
{"formula": "HfZr3Sb4", "space_group": "P3m1", "property": "orbital make-up of the electronic states", "method": {"name": "r²SCAN, with Löwdin's projections of the states", "program": "our DFT code", "known_error": "In our tests on 61 crystals, our DFT code and VASP agreed within 0.05 eV on a centre and 1 point on a share nine times in ten, but another choice of orbitals often changes a share by 10 to 60% of itself, and typically moves a centre by 0.1 eV, or by 0.3 for an early metal's d and 0.7 for a metal's p."}, "notes": ["Our DFT code projects the states on free atoms' orbitals, made orthogonal by Löwdin's method, and our own script averages over energy, so counts and shares are approximate.", "A shell's centre is the mean energy of the middle 80% of its filled states, over all its element's atoms, and its marks are the means around their 10% and 90% points. Its count includes its share of the bonds, so a formally empty shell has one too.", "Energies are from the Fermi level, and states are counted down to −17 eV. A shell may have gaps between its marks, so its centre is a mean and needn't be a level. Weight in a distant band can pull a mark far out, and the centre too.", "Densities of states are of both spins, and are converged to about 5%, except beside narrow peaks and in dips. Those at the Fermi level are averaged over about 0.1 eV, so beside a steep edge they take in its tail.", "The rest of the states lies in shells that aren't named, such as most elements' outer s, or in no orbital, as between the atoms. Most metals' empty p shells aren't projected on, so their neighbours' counts and shares take in part of that weight.", "These states are calculated without spin–orbit coupling, which would split Hf 5d and Sb 5p."], "caution": "The crystal's structure or ground state is in some doubt; see the notes after the results.", "values": {"filled_shells": {"Hf 5d": {"electrons_per_atom": 3.1, "centre_eV": -2.88, "lower_mark_eV": null, "upper_mark_eV": -0.5}, "Zr 4d": {"electrons_per_atom": 3.2, "centre_eV": -2.6, "lower_mark_eV": -6.7, "upper_mark_eV": -0.4}, "Sb 5s": {"electrons_per_atom": 1.5, "centre_eV": -10.2, "lower_mark_eV": -11.1, "upper_mark_eV": -8.7}, "Sb 5p": {"electrons_per_atom": 3.7, "centre_eV": -3.5, "lower_mark_eV": -5.2, "upper_mark_eV": -2.1}}, "states_at_the_fermi_level_per_eV_per_atom": 0.4, "mean_states_per_eV_per_atom_in_ranges_from_the_fermi_level": {"−1.5 to 0 eV": 0.36, "−0.3 to 0 eV": 0.37, "0 to 0.3 eV": 0.43, "0 to 1.5 eV": 0.86}, "shares_at_the_fermi_level_percent": {"Zr 4d": 70, "Hf 5d": 19, "Sb 5p": 5, "the rest": 5}, "states_at_the_fermi_level_per_eV_per_atom_of_its_element": {"Hf 5d": 0.62, "Zr 4d": 0.76, "Sb 5s": 0.003, "Sb 5p": 0.042}}, "structure": {"cell": {"a": 4.118, "c": 13.523}, "sites": [["Hf", "1a", 0, 0, 0], ["Zr", "1a", 0, 0, 0.2616], ["Zr", "1b", "1/3", "2/3", 0.4985], ["Zr", "1b", "1/3", "2/3", 0.7636], ["Sb", "1a", 0, 0, 0.6314], ["Sb", "1b", "1/3", "2/3", 0.1286], ["Sb", "1c", "2/3", "1/3", 0.3802], ["Sb", "1c", "2/3", "1/3", 0.8839]], "relaxed_in": "r²SCAN", "starting_structure": "a calculated one from the Open Quantum Materials Database"}, "ground_state": {"method": "r²SCAN", "program": "our DFT code", "energy_above_hull_meV_per_atom": 40, "magnetic_order": "none"}, "notes_on_the_results": {"notes": ["Part of Hf 5d lies far down, among the s bands, which pull its lower mark down to −7.7 eV, so that isn't given as a value.", "Within 1.5 eV of the Fermi level the density of states, per eV and atom and averaged over about 0.1 eV, is highest (1.65) at the upper end of that range. Within 1.5 eV of the Fermi level it is lowest (0.19) at −1.40 eV.", "The remaining notes are on the crystal's structure and ground state.", "Another structure of this formula, one built by analogy with a form of Zr₃TiSb₄, in space group R3, lies 24 meV per atom below the crystal."]}, "run_times": {"this_property": ["Our DFT code, r²SCAN single point with density of states (8 atoms, 300 k-points, 1,620-point k-mesh for the density of states): 49 s on 16 vCPUs (Intel Xeon)."]}}